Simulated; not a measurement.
{"formula": "SrBi3Fe3TiO12", "space_group": "R3", "property": "altermagnetism and spin splitting", "method": {"name": "r²SCAN+U (U = 2.5 eV on Fe and 1.4 eV on Ti)", "program": "dft", "known_error": "Its classing of a given order agreed with a second analysis for all 137 antiferromagnets in our tests, so it is as sure as the calculated order and structure."}, "notes": ["The values leave out spin–orbit coupling.", "The remaining notes are on the crystal's structure and ground state.", "In our tests on oxides, the gap in r²SCAN with a U missed measured ones by 0.5 eV on average, and was about as often too wide as too narrow.", "r²SCAN+U can choose the wrong magnetic order, or give one to a crystal that really has none."], "structure": {"cell": {"a": 5.583, "c": 27.643}, "sites": [["Sr", "3a", 0, 0, -0.0003], ["Bi", "3a", 0, 0, 0.2378], ["Bi", "3a", 0, 0, 0.4873], ["Bi", "3a", 0, 0, 0.7373], ["Fe", "3a", 0, 0, 0.1281], ["Fe", "3a", 0, 0, 0.3762], ["Fe", "3a", 0, 0, 0.8796], ["Ti", "3a", 0, 0, 0.6237], ["O", "9b", 0, 0.5632, 0.2592], ["O", "9b", 0.1088, 0.3507, 0.8448], ["O", "9b", 0.1145, 0.7676, 0.0932], ["O", "9b", 0.1272, 0.3556, 0.3441]], "relaxed_in": "r²SCAN+U (U = 2.5 eV on Fe and 1.4 eV on Ti)", "starting_structure": "a calculated one from the Materials Project"}, "values": {"is_altermagnet": false, "largest_spin_moment_within_a_sphere_μB": 3.95}, "ground_state": {"method": "r²SCAN+U", "program": "dft", "energy_above_hull_meV_per_atom": 17, "magnetic_order": "antiferromagnetic"}, "notes_on_the_results": {"notes": ["In the calculated order, spins are opposed in all of the Fe1–Fe3 pairs at 3.99 Å and in all of the Fe1–Fe2 pairs at 3.99 Å. An element's sites are numbered as they come in the structure. The real crystal's pattern can be another.", "It isn't an altermagnet, since a translation takes one spin's atoms to the other's, which makes the two spins' bands the same at every k-point. None of the orders that were searched is one."]}}